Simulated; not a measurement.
{"formula": "Ba2Rh4SnSb3", "space_group": "P-4m2", "property": "orbital make-up of the electronic states", "method": {"name": "r²SCAN, with Löwdin's projections of the states", "program": "our DFT code", "known_error": "In our tests on 61 crystals, our DFT code and VASP agreed within 0.05 eV on a centre and 1 point on a share nine times in ten, but another choice of orbitals often changes a share by 10 to 60% of itself, and typically moves a centre by 0.1 eV, or by 0.3 for an early metal's d and 0.7 for a metal's p."}, "notes": ["Our DFT code projects the states on free atoms' orbitals, made orthogonal by Löwdin's method, and our own script averages over energy, so counts and shares are approximate.", "A shell's centre is the mean energy of the middle 80% of its filled states, over all its element's atoms, and its marks are the means around their 10% and 90% points. Its count includes its share of the bonds, so a formally empty shell has one too.", "Energies are from the Fermi level, and states are counted down to −12 eV, or −17 for Ba 5p, Sn 5s, Sn 5p, Sb 5s and Sb 5p. A shell may have gaps between its marks, so its centre is a mean and needn't be a level. Weight in a distant band can pull a mark far out, and the centre too.", "Densities of states are of both spins, and are converged to about 5%, except beside narrow peaks and in dips. Those at the Fermi level are averaged over about 0.1 eV, so beside a steep edge they take in its tail.", "The rest of the states lies in shells that aren't named, such as most elements' outer s, or in no orbital, as between the atoms. Most metals' empty p shells aren't projected on, so their neighbours' counts and shares take in part of that weight.", "The empty d shell of Ba is projected on for the shares, and not for the counts.", "The d shell of Ba is wide enough to take in part of the neighbours' states, so its weight at the Fermi level can be too high.", "These states are calculated without spin–orbit coupling, which would split Ba 5p, Sb 5p and Sn 5p.", "The remaining notes are on the crystal's structure and ground state.", "The magnetic orders were compared without spin–orbit coupling, which is strong on Rh, and can change which is lowest."], "caution": "The crystal's structure or ground state is in some doubt; see the notes after the results.", "values": {"filled_shells": {"Ba 5p": {"electrons_per_atom": 6.0, "centre_eV": -13.26, "lower_mark_eV": -13.5, "upper_mark_eV": -12.0}, "Rh 4d": {"electrons_per_atom": 8.6, "centre_eV": -2.33, "lower_mark_eV": -4.1, "upper_mark_eV": -1.0}, "Sn 5s": {"electrons_per_atom": 1.5, "centre_eV": -7.48, "lower_mark_eV": -9.3, "upper_mark_eV": -2.8}, "Sn 5p": {"electrons_per_atom": 2.7, "centre_eV": -2.94, "lower_mark_eV": null, "upper_mark_eV": -0.4}, "Sb 5s": {"electrons_per_atom": 1.6, "centre_eV": -9.87, "lower_mark_eV": -10.8, "upper_mark_eV": -5.8}, "Sb 5p": {"electrons_per_atom": 3.6, "centre_eV": -3.44, "lower_mark_eV": -5.3, "upper_mark_eV": -0.7}}, "states_at_the_fermi_level_per_eV_per_atom": 0.6, "mean_states_per_eV_per_atom_in_ranges_from_the_fermi_level": {"−1.5 to 0 eV": 0.69, "−0.3 to 0 eV": 0.67, "0 to 0.3 eV": 0.61, "0 to 1.5 eV": 0.49}, "shares_at_the_fermi_level_percent": {"Rh 4d": 44, "Sb 5p": 22, "Ba 5d": 16, "Sn 5p": 8, "Sb 5s": 2, "Sn 5s": 1, "the rest": 7}, "states_at_the_fermi_level_per_eV_per_atom_of_its_element": {"Ba 5d": 0.49, "Rh 4d": 0.67, "Sn 5s": 0.038, "Sn 5p": 0.5, "Sb 5s": 0.039, "Sb 5p": 0.44}}, "structure": {"cell": {"a": 4.638, "c": 10.768}, "sites": [["Ba", "2g", 0, 0.5, 0.249], ["Rh", "1a", 0, 0, 0], ["Rh", "1b", 0.5, 0.5, 0], ["Rh", "2g", 0, 0.5, 0.6251], ["Sn", "1c", 0.5, 0.5, 0.5], ["Sb", "1d", 0, 0, 0.5], ["Sb", "2g", 0, 0.5, 0.8759]], "relaxed_in": "r²SCAN", "starting_structure": "a calculated one from the Alexandria database"}, "ground_state": {"method": "r²SCAN", "program": "our DFT code", "energy_above_hull_meV_per_atom": 31, "magnetic_order": "antiferromagnetic", "kind_of_order_is_decided_in_this_method": false}, "notes_on_the_results": {"notes": ["Part of Sn 5p lies far down, among the s bands, which pull its lower mark down to −7.4 eV, so that isn't given as a value.", "Within 1.5 eV of the Fermi level the density of states, per eV and atom and averaged over about 0.1 eV, is highest (1.09) at the lower end of that range. Within 1.5 eV of the Fermi level it is lowest (0.26) at the upper end of that range.", "The remaining notes are on the crystal's structure and ground state.", "The magnetic order is undecided, since the lowest states are too close to rank with confidence. DFT often gives a metal weak moments that the real one lacks, so this one's may not be real."]}, "run_times": {"this_property": ["Our DFT code, r²SCAN single point with density of states, 2 runs (20 atoms, 192 k-points, 588-point k-mesh for the density of states, spin-polarised): 2.8 min each on 16 vCPUs (AMD EPYC).", "Of these, the runs added for the analysis of the shells (methods run: r²SCAN) used 45 vCPU-minutes.", "Of these, the runs added for the analysis of the Fermi level (methods run: r²SCAN) used 45 vCPU-minutes.", "A calculation may also rest on runs that weren't added for it."]}}